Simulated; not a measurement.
{"formula": "In2AsP", "space_group": "I-42d", "property": "point defect", "of": {"defect": "As on P's site"}, "method": {"name": "HSE06 supercell at one k-point, with the atoms held where r²SCAN+rVV10 left them after a search in PBEsol, and corrected for its size", "program": "VASP 6.6.1, with our DFT code for the band gap and the permittivities, and pydefect 0.10.1 for the correction", "known_error": "This sort of defect wasn't checked systematically, but donors' levels deeper than 0.1 eV were 0.3 eV from measured ones on average, and anion vacancies' 0.5 eV."}, "notes": ["Charges from +2 to −2 were calculated, in a supercell of 48 atoms whose images lie 11.2 Å apart. There, at one mean-value k-point, away from Γ, VASP relaxed 13 defect structures with PBEsol, and then, with r²SCAN+rVV10, the best at each charge that the defect held. A relaxation stops, often at its first step in the second functional, once it is predicted to gain under 4 meV more in the first or 8 meV in the second, and that gain is counted. One that runs out of steps may have up to 50 meV left. The size correction (after Kumagai and Oba) uses a static permittivity of 13.9.", "VASP then ran HSE06 on one of the defect's structures and on the perfect cell, with the atoms held. Those are the states that were stable in r²SCAN or might become so, and the hybrid hasn't tested any other charge. The valence-band top is the perfect cell's highest level, moved by r²SCAN's step from its k-point to the true top, and the gap of 0.9 eV is HSE06's by our DFT code.", "An electron that might trap itself beside it wasn't sought. Only the nearest neighbours are listed, so longer bonds may be left out."], "caution": "The crystal's structure or ground state is in some doubt; see the notes after the results.", "structure": {"cell": {"a": 5.984, "c": 11.958}, "sites": [["In", "8d", 0.2606, 0.25, 0.125], ["As", "4a", 0, 0, 0], ["P", "4b", 0, 0, 0.5]], "relaxed_in": "r²SCAN+rVV10", "starting_structure": "a calculated one from the Alexandria database"}, "values": {"host_band_gap_eV": 0.91, "stable_charges": [0], "transition_levels": []}, "ground_state": {"method": "r²SCAN+rVV10", "program": "our DFT code", "energy_above_hull_meV_per_atom": 2, "magnetic_order": "none"}, "notes_on_the_results": {"notes": ["The defect is neutral at every Fermi level, with no level found in the gap. No positive state was found to be stable in the gap. No negative state was found to be stable in the gap.", "Counting from the valence-band top, the study from r²SCAN+rVV10's energies, in the same gap, has no level in the gap.", "At a charge of 0, it has 4 In at 2.61 Å, where P had 4 In at 2.55 Å.", "The remaining notes are on the crystal's structure and ground state.", "At its size, the gap in r²SCAN+rVV10 is typically 20 to 40% too narrow, by our tests, and can be under half the real one."]}, "run_times": {"this_property": ["Our DFT code, r²SCAN single point, 2 runs (8 atoms): 8 s (75 k-points) and 11 s (200 k-points) on 4 vCPUs (AMD EPYC).", "Our DFT code, r²SCAN single point with band energies, 3 runs (8 atoms): from 8 s (147 k-points, bands at 3 k-points) to 22 s (147 k-points, bands at 70 k-points) on 4 vCPUs (AMD EPYC), summing to 42 s.", "Our DFT code, HSE06 single point (8 atoms, 75 k-points): 27 s on 16 vCPUs (AMD EPYC).", "Our DFT code, r²SCAN DFPT Γ-point phonons, permittivity and Born charges with their ground state (8 atoms, 200 k-points, further k-points of its own for the field's response): 44 s on 16 vCPUs (AMD EPYC).", "pydefect, finite-size charge corrections, 12 runs: 2 to 3 s each on 4 vCPUs, summing to 27 s.", "Its runs, timed or not, include those on the perfect crystal, and the semilocal search for the defect's structures."]}}